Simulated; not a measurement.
{"material": "amorphous As₃₄Ge₂₉Te₃₇", "family": "selector and phase-change alloys", "design": {"base": "Ge", "second": "Te", "second_percent": 37, "third": "As", "third_percent": 34, "fourth": null, "fourth_percent": 0}, "nominal_atomic_percent": {"As": 34.0, "Ge": 29.0, "Te": 37.0}, "method": "A learned potential (a NEP) cooled 6 melts of about 100 atoms (starting temperature 1200 K) at 0.7 K/ps, under 0.3 GPa, and another, PET-MAD, annealed them. r²SCAN+rVV10 then relaxed each glass's atoms and volume at 0 K. The melts were cooled under a load, which was chosen to bring six trial glasses near their measured densities. So fast a quench leaves more disorder than a real glass has, and the composition may really crystallise or unmix. The cells were relaxed in r²SCAN+rVV10 at one k-point, without spin, first by VASP and then more tightly by our DFT code, which moved a cell's atoms by up to 0.98 Å. The density, the neighbours, the spectrum and HSE06's levels are our DFT code's, of the cells as it left them. The moduli, the formation energy and any dielectric constant are VASP's, of the cells as VASP had left them. A cell counts as relaxed if no force is over 0.15 eV/Å. A learned potential proposes how the ions follow a strain or a field, and directions in which it slides are pinned. That can leave one cell's modulus a fifth too high. The moduli are Voigt's averages, an upper bound. Neighbours are counted within 0.4 Å of the sum of their covalent radii but not across four-membered rings, and their means are over the atoms. The mean bond length averages each kind of bond's median. The formation energy is from the elements' crystals and molecules, whose runs had their own cutoff and k-meshes, with no correction. The electrons' responses are plain r²SCAN's. The spectrum is our DFT code's, of independent electrons on a 2×2×2 mesh, with the empty bands raised by HSE06's shift. Tauc's line is fitted where α is 100,000 to 400,000 per cm. The index is at 1550 nm, from that spectrum alone. The index leaves out the defects' absorption, below the Tauc gap or under 0.25 eV in r²SCAN. A nearly gapless cell's index can be a fifth from the others'. In plain r²SCAN the mean gap of the cells is 0.46 eV at Γ, but 0.32 eV on the spectrum's mesh, so a gap at Γ can overstate a cell's band gap.", "check_against_measurements": {"summary": "Against measurements on chalcogenide films and glasses, this method's mean error, and its root-mean-square error in a change, were: density 3% low and 4% (32 cases, and 1 with no value); Young's modulus 14% low and 20% (32 cases); index 7% high and 11% (18 cases); dielectric constant κ 4% high and 24% (8 cases, and 2 with no value); Tauc gap 22% low and 29% (27 cases). Over amorphous materials of all sorts, they were 1% high and 2% for 50 bond lengths, and 1% high and 13% for 53 coordination numbers. Between like materials the Tauc gap did no better than predicting no change. There were too few cases to judge dielectric constant κ. No formation energy or thermal conductivity was compared. The check didn't have our DFT code's relaxation, spectra and levels, so the errors with those are untested.", "properties": {"density": {"bar": "met", "least_change_taken_as_resolved": "10%"}, "Young's modulus": {"bar": "missed, with an error in a change of 20%, against a bar of 13% and 44% for predicting no change", "least_change_taken_as_resolved": "22%"}, "refractive index": {"bar": "missed, with an error in a change of 11%, against a bar of 3.5% and 22% for predicting no change", "least_change_taken_as_resolved": "13%"}, "mean bond length": {"bar": "missed, with an error in a change of 2.7% among films, against a bar of 2% and 22% for predicting no change", "least_change_taken_as_resolved": "4%"}, "mean coordination number": {"bar": "missed, with an error in a change of 13% (15% among films), against a bar of 10% and 69% for predicting no change", "least_change_taken_as_resolved": "17%"}}, "failed": {"Tauc gap, between like materials": "an error in a change of 29%, against a bar of 9% and 24% for predicting no change"}}, "density_g_per_cm3": {"mean": 5.213, "standard_error": 0.019, "cells": 6}, "youngs_modulus_gpa": null, "refractive_index": null, "static_dielectric_constant": {"mean": 22.91, "standard_error": 3.921, "cells": 2}, "tauc_gap_ev": {"mean": 0.608, "standard_error": 0.057, "cells": 6}, "mean_coordination": {"mean": 2.95, "standard_error": 0.01, "cells": 6}, "mean_bond_length_angstrom": {"mean": 2.577, "standard_error": 0.003, "cells": 6}, "formation_energy_ev_per_atom": {"mean": 0.079, "standard_error": 0.005, "cells": 6}, "reuss_lower_bound_on_youngs_modulus_gpa": null, "neighbours": {"As": {"As": {"number": 1.549, "median_distance_angstrom": 2.482}, "Ge": {"number": 1.049, "median_distance_angstrom": 2.486}, "Te": {"number": 0.471, "median_distance_angstrom": 2.637}}, "Ge": {"As": {"number": 1.23, "median_distance_angstrom": 2.486}, "Ge": {"number": 0.402, "median_distance_angstrom": 2.511}, "Te": {"number": 2.121, "median_distance_angstrom": 2.65}}, "Te": {"As": {"number": 0.432, "median_distance_angstrom": 2.637}, "Ge": {"number": 1.662, "median_distance_angstrom": 2.65}, "Te": {"number": 0.117, "median_distance_angstrom": 2.927}}}, "spectrum": {"note": "Near and below the gap it includes the defect states that so fast a quench leaves. There one cell's transition can dominate, and so coarse a mesh can exaggerate it. Points that those lowest transitions dominate are left out.", "photon_energy_ev": [0.1, 1.1, 1.6, 2.1, 2.6, 3.1, 3.6], "epsilon_2": [0.0, 5.93, 9.783, 12.26, 14.026, 14.494, 14.481]}, "each_cells_hse06_gap_between_levels_at_gamma_ev": [0.595, 0.623, 0.983, 0.522, 0.63, 0.789], "hse06_shift_of_the_spectrum_ev": 0.302, "each_cells_refractive_index": [4.532, 4.067, 3.911, null, 3.965, 4.529], "notes_on_the_results": {"why_null": "Values of refractive_index and each_cells_refractive_index that aren't known to be sound are left out. Values of youngs_modulus_gpa and reuss_lower_bound_on_youngs_modulus_gpa that aren't known to be sound are left out.", "remarks": ["Cell 1 gave no response to a field. As VASP had left it, its gap in r²SCAN is under 0.25 eV, which is too narrow for a finite field.", "Cell 4 gave no response to a field. As VASP had left it, its gap in r²SCAN is under 0.25 eV on the spectrum's finer mesh, which is too narrow for a finite field, and its response is left out.", "HSE06's highest filled and lowest empty levels at Γ may be a defect's.", "HSE06's shift is how much further apart it puts the six levels on each side of the gap, on average, than r²SCAN does.", "Tauc's line is fitted to the cells' mean r²SCAN spectrum of independent electrons, raised by HSE06's shift, where α is 100,000 to 400,000 cm⁻¹.", "The cells that have a spectrum have a mean density of 5.213 g/cm³."]}, "run_times": ["melt and quench on a learned NEP in LAMMPS, and an anneal on PET-MAD-S 1.6, 6 runs (100 atoms): 1,031 to 1,381 s each on 4 vCPUs (AMD EPYC).", "r²SCAN+rVV10 relaxation in our DFT code, 6 runs (100 atoms): 62 to 156 s each on 8 vCPUs (AMD EPYC, Intel Xeon).", "r²SCAN optical spectrum and HSE06 levels in our DFT code, 6 runs (100 atoms): 108 to 417 s each on 16 vCPUs (AMD EPYC, Intel Xeon)."]}